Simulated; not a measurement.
{"formula": "La4C2Cl5", "space_group": "Immm", "property": "optical response and colour of a metal", "method": {"name": "r²SCAN+rVV10", "program": "dft", "known_error": "In our tests on 21 metals, its reflectance near 633 nm missed the measured one by 4 percentage points in the median, but by 19 to 28 in copper, TiN and AuAl₂, and in an earlier test by 38 in VN."}, "notes": ["The spectrum is that of independent particles, without local fields or spin–orbit coupling. The free electrons' damping isn't calculated, but taken as 0.1 eV. The transitions between bands are smeared by 0.1 eV, and their lifetimes, which would smooth peaks and dips, are left out.", "A reflectance is a flat surface's at normal incidence, and the colour is that of its mirror reflection in daylight. They and ε are means over polarisations. The film is free-standing and has that mean ε, and the sunlight is AM1.5G. The sphere is far smaller than the wavelength, and a value for a range is a mean over photon energy.", "r²SCAN+rVV10 misplaces the f levels of La, so the transitions from or to them are unreliable.", "The lowest plasmon is taken as the first energy at which ε₁ rises through zero with an ε₂ under 2, or under 5 if that zero is sharp. The strongest peak of energy loss can lie far higher."], "caution": "The crystal's structure or ground state is in some doubt; see the notes after the results.", "structure": {"cell": {"a": 3.931, "b": 7.931, "c": 17.285}, "sites": [["La", "4g", 0, 0.286, 0], ["La", "4i", 0, 0, 0.3255], ["C", "4i", 0, 0, 0.4588], ["Cl", "2b", 0, 0.5, 0.5], ["Cl", "8l", 0, 0.2226, 0.1681]], "relaxed_in": "r²SCAN+rVV10", "starting_structure": "a calculated one from the Materials Project"}, "values": {"unscreened_plasma_energy_of_free_electrons_eV": 1.84, "least_unscreened_plasma_energy_over_polarisations_eV": 0.16, "polarisation_of_plasmon_and_onset": "along a", "lowest_plasmon_eV": 1.07, "interband_onset_eV": 0.51, "width_of_clear_window_above_plasmon_eV": 0.38, "reflectance_percent": {"450 nm": 30, "550 nm": 29, "633 nm": 24, "650 nm": 24}, "permittivity_at_633_nm": {"ε1": 7.3, "ε2": 2.7}, "interband_ε2": {"0.5 eV": 6.4, "0.75 eV": 0.9, "1 eV": 1.7, "1.25 eV": 2.6, "1.5 eV": 1.8, "2 eV": 2.9, "3 eV": 3.6, "5 eV": 1.9}, "colour_CIELAB": {"L*": 60, "a*": -4, "b*": -1, "C*": 4}, "sunlight_absorbed_by_an_opaque_piece_percent": 73, "daylight_through_a_10_nm_film_percent": 55, "width_of_hyperbolic_range_eV": 0.71, "absorption_of_a_small_sphere_in_water_um2_per_um3": {"400 to 700 nm": 14, "700 to 1350 nm": 5.7}, "mean_interband_ε2_from_800_to_2500_nm": 2.2}, "ground_state": {"method": "r²SCAN+rVV10", "program": "dft", "energy_above_hull_meV_per_atom": 0, "magnetic_order": "none"}, "notes_on_the_results": {"notes": ["The free electrons' plasma energy is 1.84 eV (3.0 along a, 1.0 along b and 0.2 along c). The plasmon is given for light polarised along a, where the crystal conducts best. With the transitions between bands, the lowest plasmon lies at 1.07 eV, where that polarisation's ε₁ rises through zero and ε₂, with the free electrons' part, is 1.2. By axis, the lowest plasmons are: 1.07 eV along a, none under 8 eV (a zero at 0.33 eV is too damped) along b and 0.73 eV along c.", "Up to 8 eV, the mean ε₂ of the transitions between bands has local peaks of 6.6 at 0.5 eV, 11 at 2.6 eV and 2.7 at 5.8 eV. For light polarised along a, the ε₂ of the transitions between bands first reaches 1 at 0.51 eV. It stays under 1 from the plasmon up to 1.45 eV, which is a clear window of 0.38 eV.", "At 633 nm, by axis, ε is 2.3 + 3.9i along a, 6.1 + 1.1i along b and 14 + 3.1i along c. Depending on the polarisation, it reflects 20% along a, 18% along b and 34% along c, a contrast of 15 points by the unrounded values.", "Between 0.5 and 5 eV, a small sphere of it in water absorbs with its most prominent peak at 0.92 eV, where its cross-section for each volume is 26 μm² per μm³ and ε is −3.5 + 1.3i for the polarisation that absorbs most. The sphere's plasmon needs ε₁ near −3.5 and a small ε₂.", "From 0.3 eV, the lowest energy that is looked at, to 1.01 eV the crystal is hyperbolic: ε₁ is negative for one polarisation and positive for another, and in both larger in size than ε₂. The loss matters least at 0.76 eV, where ε is −9.0 + 2.5i along a, 9.1 + 0.89i along b and 1.1 + 1.3i along c. Its upper end is set by the negative ε₁, and just beyond it ε is −1.0 + 1.1i along a.", "The remaining notes are on the crystal's structure and ground state.", "Learned potentials relaxed some other structures of this formula and put them higher, and DFT didn't calculate them, so one may still be lower."]}, "run_times": {"this_property": ["r²SCAN+rVV10 single point with independent-particle optics (11 atoms, 288 k-points, 123 empty bands): 10 min on 16 vCPUs (AMD EPYC)."]}}